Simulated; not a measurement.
{"formula": "CoPd3Cu2", "space_group": "P4/mmm", "property": "surface energy and work function", "of": {"face": "(1 0 3)", "termination": "CoPd3Cu2, with CoPd3Cu2 at 2.16 Å beneath it as cut"}, "method": {"name": "r²SCAN on a slab", "program": "dft", "known_error": "In our r²SCAN tests on four faces of Fe and Ni, work functions were 0.25 to 1.0 eV too low, and Fe's mean surface energy matched measurement; other magnets' are untested."}, "notes": ["The slab was started in the crystal's magnetic order, and no other was tried at the face.", "The surface stress is rough: in our test on one face of a metal, it went from 0.8 to 1.9 N/m with the mesh and the thickness.", "The moments are sizes, for each element's outermost atoms, however deep those lie. Each is within a sphere whose radius is about 0.4 of its atom's shortest bond, so a change in that bond at the face changes the value by that alone.", "The slab is bare and stoichiometric. A learned potential (PET-OMat) chose its cut and starting positions, from which r²SCAN relaxed it, with its middle held. A reconstruction may have been missed, and no other thickness was tried.", "The remaining notes are on the crystal's structure and ground state.", "r²SCAN puts the magnetic metals Cr, Fe and Co too low in energy beside many of their compounds, so one that has been made can seem unstable, most of all where that element is among its competing phases.", "r²SCAN can give a metal moments that are too large, or that the real one lacks, and can choose the wrong order."], "caution": "Some of these results are doubtful; see the notes after them.", "structure": {"cell": {"a": 2.745, "c": 10.565}, "sites": [["Co", "1a", 0, 0, 0], ["Pd", "1d", 0.5, 0.5, 0.5], ["Pd", "2h", 0.5, 0.5, 0.1665], ["Cu", "2g", 0, 0, 0.3351]], "relaxed_in": "r²SCAN", "starting_structure": "a calculated one from the Alexandria database", "slab": {"atoms": 60, "thickness_A": 10.8, "surface_cell": {"a": 2.74, "b": 26.79, "gamma": 90.0}}}, "values": {"surface_energy_J_per_m2": 1.55, "work_function_eV": 4.84, "tensile_surface_stress_averaged_over_directions_N_per_m": 2.1, "outer_atoms_move_out_from_slab_middle_A": {"Pd": 0.02, "Cu": -0.05, "Co": -0.15}, "moment_within_spheres_of_topmost_atoms_μB": {"Co": 2.26}, "their_moment_within_spheres_in_the_crystal_μB": {"Co": 2.26}}, "ground_state": {"method": "r²SCAN", "program": "dft", "energy_above_hull_meV_per_atom": 34, "magnetic_order": "antiferromagnetic", "kind_of_order_is_decided_in_this_method": false}, "notes_on_the_results": {"notes": ["Those differ slightly, which adds to the error of any difference between the runs, and can by itself fail a check.", "The cut breaks 21.8 Pd–Cu (2.61 to 2.63 Å), 10.9 Co–Pd (2.62 Å), 8.2 Pd–Pd (2.74 Å), 5.4 Cu–Cu (2.74 Å) and 2.7 Co–Co (2.74 Å) bonds per nm², for the two new faces together.", "The remaining notes are on the crystal's structure and ground state.", "The magnetic order is undecided, since the lowest states are too close to rank with confidence."]}, "run_times": {"this_property": ["The learned potential PET-OMat, first guess at the structure, which DFT may not use (12 atoms): 8 s on 4 vCPUs (Intel Xeon).", "The learned potential PET-OMat, screening and relaxations of candidate slabs, 3 runs (at most 96 atoms): from 30 s (1 face) to 2.9 min (12 faces) on 16 vCPUs, summing to 4.3 min.", "r²SCAN relaxation in a fixed cell, 5 runs (spin-polarised, cell with vacuum): from 23 s (12 atoms, 196 k-points, 4 steps) to 14 min (48 atoms, 28 k-points, 5 steps) on 16 vCPUs, summing to 29 min.", "r²SCAN single point, 8 runs (spin-polarised): from 28 s (12 atoms, 400 k-points, cell with vacuum) to 16 min (48 atoms, 60 k-points, cell with vacuum) on 16 vCPUs, summing to 42 min.", "r²SCAN relaxation in a fixed cell (48 atoms, 28 k-points, spin-polarised, cell with vacuum, 4 steps): 43 min on 16 vCPUs (AMD EPYC).", "r²SCAN single point (48 atoms, 60 k-points, spin-polarised, cell with vacuum): 46 min on 16 vCPUs (AMD EPYC).", "Together these used 44 vCPU-hours.", "These runs were for 6 cuts of its faces together."]}}